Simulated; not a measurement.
{"material": "amorphous Fe₅₇B₂₅P₁₈", "nominal_atomic_percent": {"B": 25.0, "Fe": 57.0, "P": 18.0}, "how_its_cells_were_made": "The learned potential PET-OMat-S 1.0 cooled 4 melts of about 100 atoms (starting temperature 2100 to 2400 K) at 59 to 67 K/ps, with its pressure corrected to DFT's, to 45% of their starting temperature, and then to 300 K in a few ps. VASP, in r²SCAN at one k-point, with collinear spin from a ferromagnetic start, then relaxed each glass's atoms and volume at 0 K. So fast a quench leaves more disorder than a real glass has, and the composition may really crystallise or unmix.", "cell": "Number 2 of 4. One cell's values scatter about the glass's.", "atoms_in_the_cell": {"B": 26, "Fe": 58, "P": 18}, "structure": {"method": "A learned potential's quench, relaxed in r²SCAN by VASP.", "cubic_cell_side_angstrom": 10.188, "positions_angstrom": {"B": [[6.12, 9.63, 4.46], [3.45, 0.77, 0.58], [8.78, 3.13, 1.72], [6.17, 0.22, 7.31], [9.81, 2.09, 0.57], [4.09, 6.11, 0.27], [1.13, 2.87, 9.64], [0.88, 1.12, 9.65], [9.44, 8.08, 5.2], [6.53, 4.73, 9.99], [6.16, 8.09, 5.24], [4.43, 9.43, 4.18], [6.16, 1.6, 2.62], [6.53, 2.74, 9.9], [5.21, 2.09, 8.98], [1.44, 7.84, 1.04], [4.17, 3.26, 8.24], [8.9, 5.12, 5.58], [7.88, 5.18, 4.19], [3.57, 2.38, 1.35], [0.63, 9.88, 8.74], [2.4, 3.47, 0.64], [3.08, 8.83, 3.37], [6.53, 4.71, 3.17], [4.35, 9.58, 0.82], [10.07, 8.26, 3.59]], "Fe": [[7.68, 6.68, 10.03], [4.76, 9.33, 6.24], [7.85, 1.27, 1.1], [1.03, 1.61, 7.72], [1.66, 1.59, 1.26], [2.73, 4.67, 9.07], [2.21, 9.5, 10.19], [8.33, 3.76, 9.9], [5.49, 7.99, 0.24], [9.89, 9.98, 4.61], [5.3, 6.06, 8.9], [7.2, 1.73, 6.25], [7.73, 8.32, 3.77], [5.34, 1.44, 0.74], [2.64, 3.39, 6.83], [4.57, 3.85, 0.2], [3.01, 2.01, 9.26], [4.8, 1.67, 7.0], [8.34, 5.24, 2.05], [6.71, 3.45, 1.55], [0.37, 3.97, 1.05], [9.86, 1.67, 2.73], [1.92, 5.4, 4.88], [1.23, 9.47, 2.43], [5.43, 6.76, 6.52], [3.72, 7.47, 4.82], [7.78, 5.6, 7.87], [4.68, 0.01, 8.94], [9.89, 10.07, 0.51], [1.7, 7.25, 3.12], [3.51, 7.81, 1.65], [2.44, 9.33, 7.7], [2.26, 3.36, 3.01], [9.58, 6.38, 4.03], [6.54, 8.53, 8.18], [5.91, 9.66, 2.34], [7.69, 9.42, 6.11], [0.11, 8.93, 6.93], [5.99, 6.45, 3.96], [6.78, 4.41, 5.82], [9.54, 7.6, 1.65], [0.06, 4.13, 8.36], [2.72, 7.21, 9.54], [7.77, 6.86, 5.8], [2.23, 9.66, 4.99], [10.17, 6.4, 6.6], [4.78, 3.21, 2.89], [2.68, 5.35, 1.46], [4.31, 4.7, 5.06], [9.01, 1.47, 8.88], [7.37, 2.96, 3.72], [9.76, 3.87, 3.98], [7.58, 0.59, 3.71], [6.14, 3.74, 8.24], [3.7, 0.52, 2.61], [0.9, 2.09, 5.31], [0.22, 7.94, 9.43], [5.59, 5.7, 1.56]], "P": [[4.48, 4.85, 7.22], [8.59, 7.78, 7.92], [0.49, 4.17, 6.17], [8.2, 3.33, 7.58], [9.66, 5.69, 10.14], [1.74, 1.16, 3.56], [4.31, 8.03, 8.13], [1.1, 6.1, 8.46], [2.8, 1.04, 6.43], [6.69, 9.9, 10.07], [9.41, 0.74, 6.68], [1.81, 7.64, 6.06], [0.75, 5.3, 2.7], [5.36, 2.65, 5.0], [6.95, 7.45, 1.87], [8.96, 1.93, 4.83], [3.86, 5.81, 3.25], [9.01, 9.7, 2.46]]}}, "density": {"method": "The volume that VASP's r²SCAN gave after the learned potential's quench.", "known_error": "Against 31 measured amorphous metals it was 3% high on average, and its root-mean-square error in a change was 9%.", "g_per_cm3": 6.4}}